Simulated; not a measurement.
{"material": "amorphous Si₇₉Li₂₁ oxide", "family": "silicate glasses and oxynitrides", "design": {"base": "Si", "second": "Li", "second_percent": 21, "third": null, "third_percent": 0, "fourth": null, "fourth_percent": 0, "nitrogen": 0}, "nominal_atomic_percent": {"Li": 7.82, "O": 62.76, "Si": 29.42}, "method": "One cell of this glass, which learned potentials quenched from the melt and DFT then relaxed. One cell's values scatter about the glass's. Springs kept the hot anions from pairing. So fast a quench leaves more disorder than a real glass has, and the composition may really crystallise or unmix. VASP then calculated the cells in r²SCAN+rVV10 at one k-point, without spin. A cell counts as relaxed if no force is over 0.15 eV/Å. A learned potential proposes how the ions follow a strain or a field, and directions in which it slides are pinned. That can leave one cell's modulus a fifth too high. The moduli are Voigt's averages, an upper bound. Neighbours are counted within 1.32 times the cation's usual distance to its three nearest anions, and their means are over the cations. The mean bond length averages each kind of bond's median. The formation energy is from the elements' crystals and molecules, whose runs had their own cutoff and k-meshes, with no correction. The electrons' responses are plain r²SCAN's. The spectrum is of independent electrons on a finer mesh, with the empty bands raised by HSE06's shift. Tauc's line is fitted where α is 30,000 to 200,000 per cm, and no gap is given where it ends well below the cells' lowest transitions. The index is at 633 nm, from ε∞ in a finite field, with that spectrum's dispersion.", "check_against_measurements": {"summary": "Against measurements on dense films and bulk glasses of oxides and oxynitrides, this method's mean error, and its root-mean-square error in a change, were: density 1% low and 5% (45 cases); Young's modulus 18% low and 21% (29 cases); index 1% high and 3% (34 cases); dielectric constant κ 3% low and 37% (76 cases); Tauc gap 13% low and 23% (31 cases, and 1 with no value). Over amorphous materials of all sorts, they were 1% high and 2% for 50 bond lengths, and 1% high and 13% for 53 coordination numbers. No formation energy or thermal conductivity was compared.", "properties": {"density": {"bar": "met", "least_change_taken_as_resolved": "12%"}, "Young's modulus": {"bar": "missed, with an error in a change of 21% (23% among films), against a bar of 11% and 64% for predicting no change", "least_change_taken_as_resolved": "26%"}, "refractive index": {"bar": "missed, with an error in a change of 4.1% among films, against a bar of 3.5% and 19% for predicting no change", "least_change_taken_as_resolved": "7%"}, "dielectric constant κ": {"bar": "missed, with an error in a change of 37% (45% among films), against a bar of 15% and 90% for predicting no change", "least_change_taken_as_resolved": "45%"}, "Tauc gap": {"bar": "missed, with an error in a change of 23%, against a bar of 9% and 39% for predicting no change", "least_change_taken_as_resolved": "26%"}, "mean bond length": {"bar": "missed, with an error in a change of 2.7% among films, against a bar of 2% and 22% for predicting no change", "least_change_taken_as_resolved": "4%"}, "mean coordination number": {"bar": "missed, with an error in a change of 13% (15% among films), against a bar of 10% and 69% for predicting no change", "least_change_taken_as_resolved": "17%"}}}, "atoms_in_the_cell": {"Li": 8, "O": 64, "Si": 30}, "density_g_per_cm3": 2.25, "youngs_modulus_gpa": 59.778, "mean_coordination": 3.895, "mean_bond_length_angstrom": 1.692, "formation_energy_ev_per_atom": -2.886, "bulk_modulus_gpa": 33.458, "shear_modulus_gpa": 24.861, "failures": [], "structure_from_the_learned_potential": {"cubic_cell_side_angstrom": 11.236, "positions_angstrom": {"Li": [[11.133, 4.391, 10.53], [2.926, 2.003, 7.43], [5.836, 2.971, 8.336], [7.69, 7.766, 10.804], [5.744, 8.744, 5.602], [6.376, 7.474, 1.659], [0.68, 4.392, 7.439], [7.26, 10.808, 1.29]], "O": [[8.135, 1.236, 7.477], [8.511, 2.933, 5.485], [5.976, 3.708, 4.948], [6.68, 6.744, 7.505], [0.99, 10.53, 5.518], [4.007, 9.18, 1.083], [2.332, 10.019, 3.108], [2.675, 2.519, 11.158], [2.555, 4.285, 1.95], [8.9, 9.377, 3.627], [6.898, 3.89, 0.417], [2.987, 8.787, 7.052], [7.609, 8.635, 5.949], [4.679, 11.019, 2.787], [0.748, 1.617, 1.471], [0.454, 8.519, 4.015], [7.728, 8.928, 1.191], [3.703, 7.052, 11.004], [8.735, 4.52, 2.74], [2.777, 0.107, 0.835], [3.474, 2.965, 4.634], [9.356, 3.191, 0.494], [4.668, 2.661, 7.022], [6.393, 6.475, 0.175], [7.615, 8.837, 8.62], [2.969, 9.132, 9.681], [2.023, 4.944, 10.696], [8.141, 0.358, 5.033], [8.275, 5.571, 9.262], [11.2, 4.351, 1.796], [9.668, 9.925, 6.044], [4.484, 4.466, 0.263], [10.878, 5.201, 8.795], [1.268, 4.423, 4.213], [10.402, 1.192, 6.102], [6.865, 11.176, 9.366], [7.921, 5.454, 5.059], [9.508, 0.518, 9.661], [1.075, 7.377, 10.867], [11.008, 9.784, 10.452], [7.688, 2.396, 9.737], [4.254, 10.11, 5.311], [9.878, 7.427, 9.955], [0.901, 0.869, 10.209], [7.87, 7.037, 2.937], [7.52, 1.269, 0.915], [1.587, 3.124, 6.517], [6.554, 9.982, 4.302], [9.306, 7.085, 7.446], [5.418, 1.199, 4.892], [10.173, 6.359, 4.005], [0.083, 10.905, 7.99], [10.162, 7.906, 1.921], [0.694, 8.379, 8.497], [1.158, 6.488, 2.564], [1.22, 1.862, 4.081], [10.041, 2.251, 2.966], [3.198, 0.225, 7.517], [11.166, 11.032, 3.178], [5.346, 9.767, 7.592], [5.822, 4.842, 9.361], [2.566, 6.702, 8.729], [5.519, 9.043, 10.181], [7.147, 4.192, 7.267]], "Si": [[5.939, 5.016, 11.034], [8.241, 9.946, 5.01], [4.834, 2.627, 5.454], [7.813, 2.592, 0.157], [9.694, 6.243, 8.808], [1.765, 1.232, 0.296], [8.658, 8.415, 2.367], [1.247, 4.875, 2.678], [6.955, 5.376, 8.343], [9.797, 3.542, 2.016], [7.888, 7.861, 7.325], [8.804, 1.441, 6.004], [5.266, 10.96, 4.319], [0.172, 1.379, 2.971], [0.028, 8.268, 9.991], [6.276, 9.745, 8.912], [0.953, 10.039, 3.971], [3.42, 10.409, 1.984], [11.129, 7.337, 3.111], [2.99, 4.01, 0.429], [8.083, 0.981, 9.059], [1.885, 3.08, 4.968], [8.673, 5.825, 3.687], [2.313, 8.296, 8.4], [11.002, 11.148, 9.546], [3.849, 10.208, 6.913], [7.365, 4.052, 5.651], [10.908, 10.898, 6.415], [4.064, 8.633, 10.793], [2.337, 6.487, 10.331]]}}, "structure_relaxed_by_dft": {"cubic_cell_side_angstrom": 11.235, "positions_angstrom": {"Li": [[11.072, 4.391, 10.632], [2.927, 1.995, 7.436], [5.844, 2.963, 8.362], [7.712, 7.771, 10.795], [5.743, 8.754, 5.616], [6.378, 7.482, 1.668], [0.687, 4.373, 7.477], [7.298, 10.812, 1.308]], "O": [[8.139, 1.244, 7.466], [8.518, 2.94, 5.48], [5.978, 3.715, 4.946], [6.676, 6.748, 7.51], [0.996, 10.527, 5.516], [4.007, 9.183, 1.072], [2.327, 10.008, 3.097], [2.687, 2.519, 11.142], [2.551, 4.267, 1.951], [8.902, 9.376, 3.624], [6.9, 3.901, 0.416], [2.985, 8.779, 7.046], [7.621, 8.628, 5.944], [4.672, 11.015, 2.789], [0.757, 1.628, 1.466], [0.454, 8.514, 4.021], [7.735, 8.929, 1.184], [3.695, 7.049, 11.002], [8.725, 4.514, 2.741], [2.771, 0.107, 0.83], [3.474, 2.979, 4.641], [9.358, 3.202, 0.485], [4.677, 2.658, 7.024], [6.388, 6.489, 0.168], [7.627, 8.84, 8.613], [2.962, 9.129, 9.677], [2.008, 4.947, 10.715], [8.153, 0.362, 5.017], [8.269, 5.566, 9.264], [11.192, 4.361, 1.786], [9.666, 9.928, 6.049], [4.48, 4.474, 0.258], [10.878, 5.195, 8.837], [1.256, 4.409, 4.209], [10.409, 1.194, 6.093], [6.857, 11.179, 9.34], [7.928, 5.461, 5.063], [9.502, 0.524, 9.66], [1.064, 7.383, 10.873], [11.003, 9.788, 10.459], [7.677, 2.399, 9.733], [4.243, 10.124, 5.31], [9.861, 7.432, 9.962], [0.894, 0.875, 10.206], [7.882, 7.038, 2.928], [7.532, 1.284, 0.927], [1.579, 3.101, 6.516], [6.551, 9.985, 4.318], [9.31, 7.071, 7.45], [5.421, 1.21, 4.878], [10.183, 6.347, 3.99], [0.077, 10.899, 7.991], [10.176, 7.909, 1.911], [0.68, 8.378, 8.497], [1.173, 6.485, 2.562], [1.238, 1.845, 4.07], [10.051, 2.257, 2.968], [3.197, 0.211, 7.542], [11.164, 11.027, 3.173], [5.354, 9.749, 7.57], [5.814, 4.84, 9.361], [2.55, 6.698, 8.73], [5.517, 9.033, 10.161], [7.148, 4.194, 7.265]], "Si": [[5.935, 5.025, 11.034], [8.243, 9.944, 5.007], [4.838, 2.632, 5.452], [7.811, 2.603, 0.153], [9.691, 6.237, 8.822], [1.769, 1.239, 0.285], [8.67, 8.417, 2.36], [1.245, 4.87, 2.675], [6.948, 5.375, 8.344], [9.792, 3.542, 2.016], [7.895, 7.855, 7.322], [8.811, 1.444, 5.994], [5.262, 10.966, 4.318], [0.179, 1.376, 2.964], [0.017, 8.27, 9.995], [6.279, 9.739, 8.899], [0.955, 10.034, 3.968], [3.417, 10.407, 1.976], [11.139, 7.335, 3.105], [2.99, 4.011, 0.427], [8.08, 0.986, 9.049], [1.88, 3.07, 4.965], [8.676, 5.825, 3.684], [2.302, 8.294, 8.395], [10.997, 11.149, 9.547], [3.846, 10.202, 6.913], [7.37, 4.057, 5.651], [10.914, 10.898, 6.416], [4.063, 8.628, 10.784], [2.323, 6.487, 10.335]]}}, "run_times": ["melt and quench on the learned potential PET-MAD-S 1.6 (with VASP's single points, to correct its pressure), 5 runs (102 atoms): 7,158 to 9,037 s each on 4 vCPUs (AMD EPYC).", "r²SCAN+rVV10 relaxation in VASP, 6 runs (102 atoms): 247 to 1,111 s each on 16 vCPUs (AMD EPYC, Intel Xeon).", "r²SCAN response to a field in VASP, 4 runs (102 atoms): 652 to 1,185 s each on 16 vCPUs (AMD EPYC, Intel Xeon).", "r²SCAN response to a field in VASP (again, by damped steps, as the Born charges had missed their sum rule), 2 runs (102 atoms): 798 to 2,070 s each on 16 vCPUs (AMD EPYC, Intel Xeon).", "r²SCAN+rVV10 force constants in VASP, 4 runs (102 atoms): 400 to 1,335 s each on 16 vCPUs (AMD EPYC, Intel Xeon).", "r²SCAN+rVV10 elastic constants in VASP, 6 runs (102 atoms): 613 to 1,259 s each on 16 vCPUs (AMD EPYC, Intel Xeon).", "HSE06 levels in VASP, 4 runs (102 atoms): 113 to 152 s each on 16 vCPUs (AMD EPYC, Intel Xeon).", "r²SCAN optical spectrum in VASP, 4 runs (102 atoms): 335 to 878 s each on 16 vCPUs (AMD EPYC, Intel Xeon).", "melt and quench on the learned potential PET-MAD-S 1.6 (102 atoms): 4,475 s on 4 vCPUs (Intel Xeon)."]}